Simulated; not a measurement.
{"formula": "MnNiRuSi", "space_group": "F-43m", "property": "Mössbauer parameters", "of": {"nucleus": "99Ru"}, "method": {"name": "r²SCAN", "program": "dft", "known_error": "In our tests its isomer shifts missed 11 measured ones by 0.06 mm/s on average, of a range of 1.9."}, "notes": ["The parameters are for atoms at rest. Velocities are for the γ ray of 89.4 keV.", "The hyperfine field rests on the calculated magnetic order, leaves out its orbital and dipolar parts, which can be as large, and isn't given as a value. In our tests on two oxides, with parallel spins, it was 0.9 and 2.9 times the measured one.", "The isomer shift is against Ru metal, from the density at the nucleus by a straight line that is fitted to the measured shifts of 11 sites. Four of those are complex ions, which we calculated in salts of our own choice.", "The remaining notes are on the crystal's structure and ground state.", "r²SCAN can give a metal moments that are too large, or that the real one lacks, and can choose the wrong order."], "values": {"sites": {"Ru": {"isomer_shift_mm_per_s": -0.3, "quadrupole_coupling_mm_per_s": 0, "contact_hyperfine_field_T": null}}}, "structure": {"cell": {"a": 5.814}, "sites": [["Mn", "4a", 0, 0, 0], ["Ni", "4c", 0.25, 0.25, 0.25], ["Ru", "4d", 0.75, 0.75, 0.75], ["Si", "4b", 0.5, 0.5, 0.5]], "relaxed_in": "r²SCAN", "starting_structure": "a calculated one from the Open Quantum Materials Database"}, "ground_state": {"method": "r²SCAN", "program": "dft", "energy_above_hull_meV_per_atom": 71, "magnetic_order": "ferromagnetic"}, "notes_on_the_results": {"notes": ["At Ru the calculation gives a contact hyperfine field of −3.0 T, counted as positive along the crystal's net spin moment.", "By Löwdin's projections, Ru's d orbitals hold 7.66 electrons. These counts move charge from anions to cations, so they compare only between sites with like neighbours, and to about 0.03 electron."]}, "run_times": {"this_property": ["r²SCAN single point with electric field gradients (4 atoms, 27×27×27 k-mesh, spin-polarised): 50 s on 16 vCPUs (AMD EPYC).", "r²SCAN single point with electric field gradients (4 atoms, 20×20×20 k-mesh, spin-polarised): 1.8 min on 4 vCPUs (Intel Xeon).", "r²SCAN single point (4 atoms, 16×16×16 k-mesh, spin-polarised): 58 s on 4 vCPUs (Intel Xeon).", "Together these used 24 vCPU-minutes."]}}